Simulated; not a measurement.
{"formula": "Cs4PuO5", "space_group": "I4", "property": "effective masses", "method": {"name": "r²SCAN+rVV10 without spin–orbit coupling or phonons, as the bare bands' conductivity masses, averaged over each edge's carriers at 300 K", "program": "The DFT code and BoltzTraP2 26.3.1"}, "notes": ["A carrier's mass is the harmonic mean over directions.", "The distance to the next band is the least at one k-point, among the states within 0.1 eV of the edge.", "The masses are averaged over magnetic domains.", "The moments are held in their order, which a real crystal may have lost at 300 K. Another order, even of nearly the same energy, can halve or double a heavy mass.", "Values are capped at 50 mₑ. A heavier mass is only rough, and the interpolation's noise can make it far too light.", "In reality an actinide's 5f bands are much changed by spin–orbit coupling and by correlation, which are left out, so the figures for any edge that is made of them are only a rough guide.", "The remaining notes are on the crystal's structure and ground state.", "A partly filled 5f shell has several states in r²SCAN, and a calculation can end in one that is up to 0.1 eV per atom above the lowest, with another gap and another ranking of the magnetic orders.", "r²SCAN puts the filled 5f levels of plutonium too high and the empty ones too low, so the real gap may be much wider than r²SCAN's, as it was by 1.5 to 2 eV in our tests of three dioxides.", "r²SCAN+rVV10 can choose the wrong magnetic order, or give one to a crystal that really has none."], "caution": "Some of these results are doubtful; see the notes after them.", "values": {"electron_mass_mₑ": "over 50", "electron_masses_by_direction_mₑ": {"in the ab plane": "over 50", "along c": "over 50"}, "electron_density_of_states_mass_mₑ": 20, "effective_density_of_conduction_states_at_300_K_per_cm3": 2.2e+21, "distance_to_the_next_conduction_band_of_its_spin_eV": 0.1, "hole_mass_mₑ": "over 50", "hole_masses_by_direction_mₑ": {"in the ab plane": "over 50", "along c": 26}, "hole_density_of_states_mass_mₑ": 22, "effective_density_of_valence_states_at_300_K_per_cm3": 2.5e+21, "distance_to_the_next_valence_band_of_its_spin_eV": 0.78}, "structure": {"cell": {"a": 8.84, "c": 5.983}, "sites": [["Cs", "8c", 0.0892, 0.3001, 0], ["Pu", "2a", 0, 0, 0.4775], ["O", "2a", 0, 0, 0.1329], ["O", "8c", 0.0762, 0.2115, 0.503]], "relaxed_in": "r²SCAN+rVV10", "starting_structure": "a calculated one from the Alexandria database"}, "ground_state": {"method": "r²SCAN+rVV10", "program": "dft", "energy_above_hull_meV_per_atom": 15, "magnetic_order": "antiferromagnetic"}, "notes_on_the_results": {"notes": ["Electrons: 160 mₑ in the ab plane and 280 along c, with a harmonic mean of 190. Their density-of-states mass, with all bands and valleys, is 20.0 mₑ. At the edge's own wavevector, the next band of its spin lies 0.16 eV higher. Among the states within 0.1 eV of the edge, that vertical distance falls to about 0.10 eV.", "Holes: 580 mₑ in the ab plane and 26.0 along c, with a harmonic mean of 72. Their density-of-states mass, with all bands and valleys, is 21.7 mₑ. At the edge's own wavevector, the next band of its spin lies 1.02 eV lower. Among the states within 0.1 eV of the edge, that vertical distance falls to about 0.78 eV.", "The gap of these bands, 1.34 eV, is well under HSE06's, 3.11, so their edges may be other states than the real ones, or have other shapes.", "The magnetic cell is twice as large as the crystal's primitive cell. That folds the bands, so the next band can be the same one, brought from another wavevector.", "The remaining notes are on the crystal's structure and ground state.", "The ground state's moments on plutonium are the spins alone, without the orbital moments that spin–orbit coupling brings. The real moments on plutonium, and their order, may be quite different, or they may vanish."], "on_the_method": {"known_error": "We have no test on magnets or on bands as narrow as its electrons' and holes', whose masses depend strongly on the functional, and whose real carriers often hop as small polarons."}}, "run_times": {"this_property": ["r²SCAN+rVV10 single point with band energies, 4 runs (20 atoms, 128 k-points, spin-polarised): from 2.2 min (bands at 62 k-points) to 3.9 min (bands at 320 k-points) on 16 vCPUs (AMD EPYC), summing to 12 min.", "BoltzTraP2, band interpolation and Boltzmann transport (20 atoms, 12 bands, 62 irreducible k-points): 6 s on 4 vCPUs (Intel Xeon).", "Together these used 3.3 vCPU-hours."]}}